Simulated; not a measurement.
{"formula": "Cu3Se2Br", "space_group": "Cc", "property": "Bader charges", "method": {"name": "r²SCAN, with Bader's analysis of the density", "program": "our DFT code", "known_error": "In our tests on over 100 crystals, our DFT code's and VASP's mean charges of an element differed by 0.01 e in the median, and by about 0.3 e at most, in perchlorates, where our DFT code's match a calculation with all the electrons."}, "notes": ["A Bader charge is not an oxidation state: in a salt it's usually smaller, and in an alloy it also counts how the atoms share the space.", "Our own script averages the atoms' charges, and gives any maximum of the density on a bond between two like atoms of a non-metal or metalloid to those atoms.", "Electrons between the atoms, as in an electride, count as an atom's unless the density has a maximum there.", "The remaining notes are on the crystal's structure and ground state.", "r²SCAN binds monovalent Cu in halides too weakly against divalent Cu and the metal, by 0.3 to 0.5 eV for each Cu atom in our tests against measurement. So it makes the real CuCl, CuBr and CuI unstable, and halides with less Cu too stable."], "structure": {"cell": {"a": 6.806, "b": 11.788, "c": 6.699, "beta": 109.18}, "sites": [["Cu", "4a", 0, 0.0852, 0], ["Cu", "4a", 0.034, 0.2391, 0.5051], ["Cu", "4a", 0.0414, 0.4056, 0.0218], ["Se", "4a", 0.3983, 0.2513, 0.6349], ["Se", "4a", 0.4008, 0.4185, 0.1313], ["Br", "4a", 0.3962, 0.0829, 0.1298]], "relaxed_in": "r²SCAN", "starting_structure": "a calculated one from the Alexandria database"}, "values": {"mean_charges_e": {"Cu": 0.53, "Se": -0.54, "Br": -0.5}, "mean_basin_volumes_Å3": {"Cu": 14.7, "Se": 27.0, "Br": 28.9}}, "ground_state": {"method": "r²SCAN", "program": "our DFT code", "energy_above_hull_meV_per_atom": 16, "magnetic_order": "none"}, "run_times": {"this_property": ["Our DFT code, r²SCAN single point with Bader charges (12 atoms, 360 k-points): 58 s on 16 vCPUs (Intel Xeon)."]}}